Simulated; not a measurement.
{"formula": "K2PdBr2Cl4", "space_group": "I4/mmm", "property": "refractive index and optical absorption", "method": {"name": "r²SCAN+rVV10 by independent particles, moved to HSE06's gap, without excitons, local fields, phonons or spin–orbit coupling", "program": "dft", "known_error": "In our tests on 54 crystals with direct gaps over 1.2 eV, it missed the refractive index measured below the gap by 3% on average, while Abbe numbers were about a quarter too high, and absorption near the edge was often only half the measured."}, "notes": ["The onsets share the error of HSE06's gap. We have no test on such crystals, and in our tests on nine compounds of Pd, Pt or Ir without moments, none an oxide, fluoride or chloride, HSE06 missed the measured gap by 0.3 eV on average, either way.", "Coordinates of k are in the reciprocal axes of the conventional cell."], "caution": "Some of these results are doubtful; see the notes after them.", "values": {"refractive_index_at_long_wavelengths": 2.18, "electronic_permittivity": 4.76, "refractive_index_at_589_nm": 2.56, "refractive_index_at_589_nm_by_polarisation": {"across c": 2.41, "along c": 2.84}, "birefringence_at_long_wavelengths": 0.197, "birefringence_at_589_nm": 0.43, "abbe_number": null, "onset_of_direct_absorption_at_1_per_μm_eV": 2.29, "onset_above_band_gap_eV": 0.72, "onset_of_direct_absorption_at_10_per_μm_eV": 2.55, "direct_absorption_at_589_nm_per_μm": 0.01, "efficiency_of_an_ideal_solar_cell_0.5_μm_thick_by_direct_absorption_percent": 10.7}, "structure": {"cell": {"a": 6.951, "c": 9.818}, "sites": [["K", "4d", 0, 0.5, 0.25], ["Pd", "2a", 0, 0, 0], ["Br", "4e", 0, 0, 0.2516], ["Cl", "8h", 0.2366, 0.2366, 0]], "relaxed_in": "r²SCAN+rVV10", "starting_structure": "a calculated one from the Alexandria database"}, "ground_state": {"method": "r²SCAN+rVV10", "program": "dft", "energy_above_hull_meV_per_atom": 6, "magnetic_order": "none"}, "notes_on_the_results": {"notes": ["Every transition is moved up by 0.83 eV, which makes the least direct gap 1.72 eV, as in HSE06. The band gap in HSE06 is 1.57 eV, and without phonons nothing is absorbed between the two.", "The transition across r²SCAN+rVV10's least direct gap, at the zone-boundary point k = (0.5, 0.5, 0), is forbidden or nearly so: its Kane energy 2|p|²/m is under 0.01 eV. The first transition at that point whose mean Kane energy is 1 eV or more lies 2.54 eV higher.", "Direct absorption that is under 1 per μm, but can still matter in a thick piece, begins at the least direct gap of 1.72 eV.", "Up to 9 eV, the mean ε₂, smoothed by 0.1 eV, has peaks of 7.3 at 2.9 eV and 4.6 at 5.1 eV.", "Light of 589 nm lies above the direct gap, so the index there is the real part of a complex one, which we haven't tested and which can change fast with the wavelength. The mean index rises by 0.5746 from 656 to 486 nm, for an Abbe number of 2.7, which doesn't count, since the crystal absorbs at or near those wavelengths.", "Sunlight (AM1.5G) offers 26.5 mA/cm² above the band gap of 1.57 eV, of which a film 500 nm thick on a mirror, with no reflection at its front, absorbs 9.4 by direct transitions. With only the radiative loss of a perfect absorber with that gap, a film's efficiency would be 10.7%.", "Spin–orbit coupling, which is left out, narrows the band gap by 0.09 eV, and may move the onsets by as much.", "The remaining notes are on the crystal's structure and ground state.", "In our tests on compounds of Rh, Ir, Pd, Pt or Au with oxygen or a halogen, so narrow a gap in r²SCAN+rVV10 was typically 45 to 65% narrower than HSE06's, which may itself be too wide."]}, "run_times": {"this_property": ["HSE06 single point with band energies (9 atoms, 75 k-points, bands at 4 k-points): 19 s on 16 vCPUs (Intel Xeon).", "r²SCAN+rVV10 single point with independent-particle optics (9 atoms, 5×5×5 k-mesh, 88 bands, k·p interpolation between the k-points): 46 s on 4 vCPUs (Intel Xeon).", "r²SCAN+rVV10 single point with independent-particle optics (9 atoms, 5×5×5 k-mesh, 1 k-point for the optics, 20 empty bands): 26 s on 4 vCPUs (Intel Xeon).", "Together these used 9.9 vCPU-minutes."]}}